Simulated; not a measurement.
{"material": "amorphous Si₈₁La₁₀B₉ oxynitride with 77% N", "nominal_atomic_percent": {"B": 3.79, "La": 4.21, "N": 44.59, "O": 13.32, "Si": 34.1}, "how_its_cells_were_made": "The learned potential PET-MAD-S 1.6 cooled 6 melts of about 101 atoms (starting temperature 4000 to 4300 K) at 110 to 120 K/ps, with its pressure corrected to DFT's, to 45% of their starting temperature, and then to 300 K in a few ps. VASP, in r²SCAN+rVV10 without spin, then relaxed each glass's atoms and volume at 0 K. Springs kept the hot anions from pairing. So fast a quench leaves more disorder than a real glass has, and the composition may really crystallise or unmix.", "caution": "Some of these results are doubtful; see the notes after them.", "cells": 6, "density": {"method": "The volume that VASP's r²SCAN+rVV10 gave after the learned potential's quench.", "known_error": "It was 4% from the measured density (root mean square) in 45 oxide glasses and dense films.", "g_per_cm3": 3.27}, "thermal_conductivity": {"method": "Calculated by the harmonic theory of Allen and Feldman, in r²SCAN+rVV10 without spin, by our plane-wave PAW DFT code. That relaxed each cell's atoms again at its volume, to 0.003 eV/Å, and found its force constants by perturbation theory, at 500 eV and Γ. They were interpolated to 4×4×4 wavevectors, with the long-ranged forces of the Born charges. A mode's diffusivity sums its couplings to the others by the heat flux, and we gave that sum's delta function a Gaussian's standard deviation of 1.7 to 1.8 meV, which is four spacings of the lower half of the modes. The modes have Bose–Einstein statistics, and the structure is frozen at every temperature. Anharmonicity, the long free paths of sound waves, any electrons' heat and a film's interfaces are left out.", "known_error": "It usually reads low, and it failed its check on films. For about 55 bulk oxide glasses at room temperature, it gave a median 0.8 of the measured value, and 0.65 to 1.1 for eight in ten. About a quarter of those were measured as diffusivities, which we multiplied by our own heat capacities. For 19 oxide and nitride films the median was 0.8 too, but that range was 0.5 to 1.6, and it predicted the changes between one laboratory's films no better than assuming none. In–Zn and In–Ga–Zn oxides read 0.45 to 0.75, and no oxide of Hf or Zr could be checked. Other temperatures are nearly unchecked, and the cold values can be much lower still, as Si₃N₄'s was at 100 K.", "numerical_tests": "In tests on three to fourteen oxide cells each, other k-points, a higher cutoff or HSE06 moved the value at 300 K by under 2%. Twice the atoms moved Al₂O₃'s by 2%, and SiO₂'s by −1 ± 8%. VASP's force constants, with our own sum, agreed within 3% in two cells.", "at_300_k_w_per_m_k": 0.993, "its_standard_error_over_the_cells": 0.03, "by_cell_at_300_k_w_per_m_k": {"1": 1.09, "2": 0.951, "3": 0.962, "4": 0.918, "5": 1.0, "6": 1.04}, "thermal_diffusivity_at_300_k_mm2_per_s": 0.511, "by_temperature_w_per_m_k": {"100 K": 0.375, "150 K": 0.595, "200 K": 0.766, "250 K": 0.895, "300 K": 0.993, "400 K": 1.13, "500 K": 1.21, "600 K": 1.26}}, "minimum_thermal_conductivity": {"method": "Cahill and Pohl's formula, for comparison, with the speeds of sound from Voigt's averages of VASP's r²SCAN+rVV10 elastic constants. For those a learned potential proposed how the ions follow a strain.", "known_error": "For about 75 oxides and nitrides, the value at 300 K was a median 1.0 times the measured one, and 0.7 to 1.6 for eight in ten. Such cells' Young's moduli average about a fifth under the measured ones, so the speeds are probably a tenth low.", "longitudinal_and_transverse_speeds_km_per_s": [7.78, 4.41], "at_300_k_w_per_m_k": 1.3, "at_high_temperature_w_per_m_k": 1.7}, "thermodynamics": {"method": "Our harmonic sums over the same r²SCAN+rVV10 modes of our DFT code, at constant volume.", "known_error": "They weren't checked against measurements. They leave out anharmonicity, expansion, the glass transition and the configurational entropy.", "heat_capacity_j_per_g_k": {"100 K": 0.174, "150 K": 0.298, "200 K": 0.411, "250 K": 0.509, "300 K": 0.593, "400 K": 0.719, "500 K": 0.803, "600 K": 0.86}, "vibrational_entropy_at_300_k_j_per_k_and_mole_of_atoms": 12.1, "zero_point_energy_mev_per_atom": 107.0}, "vibrations": {"method": "Our sums over the same harmonic r²SCAN+rVV10 modes and Allen–Feldman diffusivities of our DFT code, with the cells pooled. A participation ratio is 1 where all atoms share a mode's energy equally.", "known_error": "They weren't checked against measurements. In four cells of various glasses, VASP's wavenumbers agreed within about 5 cm⁻¹ (root mean square). So small a cell describes the lowest band poorly, and overstates a localised mode's participation ratio.", "columns": ["per cent of the modes", "their mean diffusivity in mm²/s", "per cent of the conductivity at 300 K", "their mean participation ratio at Γ", "per cent of the infrared intensity at Γ, by the Born charges of every cell"], "by_wavenumber_per_cm": {"0 to 100": [3.8, 0.729, 9.4, 0.06, 0.4], "100 to 200": [8.8, 0.676, 19.3, 0.34, 1.2], "200 to 300": [11.2, 0.651, 22.1, 0.46, 1.5], "300 to 400": [12.6, 0.584, 19.9, 0.47, 3.2], "400 to 500": [11.4, 0.478, 12.9, 0.45, 6.1], "500 to 600": [8.3, 0.387, 6.4, 0.41, 5.5], "600 to 700": [8.5, 0.289, 3.9, 0.34, 7.5], "700 to 800": [8.0, 0.218, 2.3, 0.29, 12.4], "800 to 900": [7.3, 0.201, 1.5, 0.23, 18.7], "900 to 1000": [7.7, 0.212, 1.2, 0.19, 18.4], "1000 to 1100": [5.7, 0.231, 0.8, 0.16, 11.0], "1100 to 1200": [3.9, 0.185, 0.3, 0.09, 6.9], "1200 to 1300": [1.6, 0.086, 0.0, 0.04, 3.2], "1300 to 1400": [0.8, 0.064, 0.0, 0.03, 2.1], "1400 to 1500": [0.2, 0.041, 0.0, 0.02, 0.6], "1500 to 1600": [0.1, 0.011, 0.0, 0.03, 0.2], "1800 to 1900": [0.1, 0.022, 0.0, 0.03, 0.7], "1900 to 2000": [0.1, 0.023, 0.0, 0.03, 0.4]}}, "dielectric_response": {"method": "Perturbation theory in r²SCAN+rVV10 by our DFT code, on a shifted 2×2×2 mesh, with the ions' part from the harmonic modes at Γ. One soft mode can dominate that part in a cell, so these are medians over every cell.", "known_error": "These weren't themselves checked against measurements. In 356 oxide cells both constants were a median 2% above those of a method in VASP, whose static constant erred by about 25% against measured oxides. That one was 1.6 to 1.8 times too high for five of nine films with much La or Zr, and only 0.4 to 0.6 of the four highest measured constants, those of Nb₂O₅, SrTa₂O₆, LaLuO₃ and a bismuth borate.", "electronic_dielectric_constant": 3.79, "static_dielectric_constant": 9.28, "mean_born_charges_e": {"B": 2.05, "La": 3.97, "N": -2.38, "O": -2.09, "Si": 3.22}}, "notes_on_the_results": {"caution": ["In these cells, as last relaxed in r²SCAN+rVV10 by our DFT code, boron has only two neighbours within 2 Å at 3 of 23 sites. The learned potential's fast quench often leaves such atoms, which a real glass needn't have. In r²SCAN+rVV10, cells with them typically have a harmonic mode at 1,800 to 2,100 cm⁻¹, which cells without them lack."]}, "run_times": ["r²SCAN+rVV10 relaxation, perturbation theory with a field and Allen–Feldman sums in our DFT code, 6 runs (100 to 102 atoms): 345 to 424 s each on 16 vCPUs (AMD EPYC)."]}